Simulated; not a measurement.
{"formula": "C12H28BrN", "space_group": "I-4", "property": "effective masses", "method": {"name": "r²SCAN+rVV10 without spin–orbit coupling or phonons, as the bare bands' conductivity masses, averaged over each edge's carriers at 300 K", "program": "The DFT code and BoltzTraP2 26.3.1"}, "notes": ["A carrier's mass is the harmonic mean over directions.", "The distance to the next band is the least at one k-point, among the states within 0.1 eV of the edge.", "A density-of-states mass gives the effective density of states at 300 K, and can lie under the conductivity mass where a band isn't parabolic.", "Values are capped at 50 mₑ. A heavier mass is only rough, and the interpolation's noise can make it far too light.", "Coordinates of k are in the reciprocal axes of the conventional cell.", "The remaining notes are on the crystal's structure and ground state.", "In a crystal of molecules, the gap in r²SCAN+rVV10 was typically 35 to 45% narrower than by G₀W₀ in our tests."], "caution": "Some of these results are doubtful; see the notes after them.", "values": {"electron_mass_mₑ": 0.96, "electron_masses_by_direction_mₑ": {"in the ab plane": 0.78, "along c": 1.8}, "electron_density_of_states_mass_mₑ": 1.0, "effective_density_of_conduction_states_at_300_K_per_cm3": 2.5e+19, "conduction_bottom_at": "Γ", "distance_to_the_next_conduction_band_eV": 1.19, "hole_mass_mₑ": 25, "hole_masses_by_direction_mₑ": {"in the ab plane": "over 50", "along c": 12}, "hole_density_of_states_mass_mₑ": 18, "effective_density_of_valence_states_at_300_K_per_cm3": 1.9e+21, "valence_top_at": "Γ", "distance_to_the_next_valence_band_eV": 0.0}, "structure": {"cell": {"a": 8.095, "c": 10.469}, "sites": [["C", "8g", 0.0911, 0.1185, 0.9131], ["C", "8g", 0.1329, 0.7597, 0.621], ["C", "8g", 0.2041, 0.2413, 0.9785], ["H", "8g", -0.0048, 0.1821, 0.8593], ["H", "8g", 0.0448, 0.8475, 0.5806], ["H", "8g", 0.0437, 0.8375, 0.1539], ["H", "8g", 0.0624, 0.6544, 0.6576], ["H", "8g", 0.1427, 0.3048, 0.0578], ["H", "8g", 0.1801, 0.1964, 0.2995], ["H", "8g", 0.1776, 0.6871, 0.9843], ["N", "2a", 0, 0, 0], ["Br", "2c", 0, 0.5, 0.25]], "relaxed_in": "r²SCAN+rVV10", "starting_structure": "a measured one from the Crystallography Open Database"}, "ground_state": {"method": "r²SCAN+rVV10", "program": "dft", "energy_above_hull_meV_per_atom": 76, "magnetic_order": "none"}, "notes_on_the_results": {"notes": ["Holes, whose edge lies at Γ: 62 mₑ in the ab plane and 11.5 along c, with a harmonic mean of 25.2. Their density-of-states mass, with all bands and valleys, is 18.2 mₑ. At the edge's own wavevector, the next band lies 0.14 eV lower. Among the states within 0.1 eV of the edge, that vertical distance falls to zero.", "With spin–orbit coupling the valence top is at a point near k = (0.29, 0.04, 0), so the holes' masses may differ from these.", "The remaining notes are on the crystal's structure and ground state.", "Its volume ends 5% smaller than in the measured structure from which it began. The calculation leaves out thermal and zero-point expansion."], "on_the_method": {"known_error": "We have no test on crystals of molecules or on bands as narrow as its holes', whose masses depend strongly on the functional, and whose real carriers often hop as small polarons."}}, "run_times": {"this_property": ["r²SCAN+rVV10 single point with band energies, 5 runs (42 atoms, 3×3×3 k-mesh): from 9 s (bands at 26 k-points) to 34 s (bands at 320 k-points) on 16 vCPUs (AMD EPYC), summing to 1.7 min.", "BoltzTraP2, band interpolation and Boltzmann transport (42 atoms, 4 bands, 181 irreducible k-points): 4 s on 4 vCPUs (Intel Xeon).", "Together these used 27 vCPU-minutes."]}}